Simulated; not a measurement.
{"material": "β-Al₀.₅Ga₁.₅O₃/β-Al₀.₅In₀.₂₅Ga₁.₂₅O₃ on β-Ga₂O₃(−201)", "family": "junctions of β-Ga₂O₃'s alloys", "design": {"substrate": "beta-Ga2O3", "face": "-201", "first": "beta-Al0.5Ga1.5O3", "second": "beta-Al0.5In0.25Ga1.25O3"}, "junction": "β-Al₀.₅Ga₁.₅O₃/β-Al₀.₅In₀.₂₅Ga₁.₂₅O₃ on β-Ga₂O₃(−201)", "structure": "β-gallia", "substrate": "β-Ga₂O₃", "face": "(−201)", "method": {"program": "dft", "version": "0.2.0 for most permittivities and relaxations of superlattices", "settings": "PAW at 520 eV. Each layer is relaxed in r²SCAN as a strained bulk crystal. Its band edges are those of a dielectric-dependent hybrid, which is PBE0 with its share of exact exchange set once to the inverse of the layer's electronic permittivity in r²SCAN. r²SCAN adds the shifts from a finer k-mesh and from spin–orbit coupling. The potentials at the atoms of an r²SCAN superlattice line up the two layers, whose middles are held while the interfaces relax, and the barriers are the mean of its two interfaces'."}, "check_against_measurements": {"summary": "The barrier for electrons was compared with 10 measured junctions of β-(Al,Ga)₂O₃ on β-Ga₂O₃ (Bhuiyan et al., 2020, 2021 and 2023; Wakabayashi et al., 2018), each a valence offset from photoemission plus measured gaps, with up to 52% Al, which was rounded to eighths. Its mean error was 0.07 eV in a value and 0.12 eV in a change between two junctions, but nine of the ten come from one laboratory and are uncertain by 0.15 to 0.2 eV, and four are on (100), which isn't offered here since its calculated value depends by up to 0.2 eV on where the alloy's cell is cut. The barrier for holes, on which the type of alignment rests, failed its check, and the face's effect, alloys with In or more Al, other substrates and the gaps are unchecked.", "properties": {"barrier for electrons": {"bar": "met", "least_change_taken_as_resolved": "0.2 eV"}}, "failed": {"barrier for holes": "an error in a change of 0.133 eV, against a bar of 0.06 and 0.125 for predicting no change"}}, "warnings": "An alloy is one small ordered cell, the interfaces are undoped, and the atoms don't vibrate. Whether a layer could be grown, or would relax its strain, separate or take another structure, is untested.", "definitions": "The barrier for electrons is the second layer's conduction edge less the first's, and that for holes is the first's valence edge less the second's. Of the four methods, the last is the result, and the only one that the check against measurements speaks of. The substrate only sets the lattice in the plane. Strain is positive under tension, against a lattice that in an alloy is interpolated linearly between calculated ones.", "barriers_from_the_first_layer_into_the_second_eV": {"r²SCAN": {"electrons": -0.033, "holes": -0.143}, "HSE06": {"electrons": -0.051, "holes": -0.149}, "dielectric-dependent hybrid": {"electrons": -0.062, "holes": -0.165}, "that hybrid with spin–orbit coupling": {"electrons": -0.061, "holes": -0.164}}, "calculated_alignment": "between straddling and staggered, as one barrier is under 0.1 eV", "layers": [{"material": "β-Al₀.₅Ga₁.₅O₃", "is_an_ordered_model_of_an_alloy": true, "strains_along_the_cell_vectors_in_the_plane_percent": [0.95, 1.06], "principal_strains_in_the_plane_percent": [0.95, 1.06], "strain_along_the_growth_percent": -0.75, "mean_bonds_A": {"Al–O": 1.952, "Ga–O": 2.0, "Ga–O in tetrahedra": 1.849}, "electronic_permittivity_r2scan": 3.57, "share_of_exact_exchange": 0.28, "orbitals_of_the_edges_r2scan": {"valence": {"O 2p": 0.984, "Ga 3d": 0.01}, "conduction": {"O 2s": 0.305, "O 2p": 0.045, "Al 3s": 0.078, "Ga 4s": 0.562, "Ga 4p": 0.009}}, "gap_eV": {"r²SCAN": 3.244, "HSE06": 4.371, "dielectric-dependent hybrid": 5.409, "that hybrid with spin–orbit coupling": 5.409}, "structure_before_relaxing_A": {"symbols": ["O", "O", "O", "O", "O", "O", "O", "O", "O", "O", "O", "O", "Al", "Ga", "Al", "Ga", "Ga", "Ga", "Ga", "Ga"], "cell": [[14.736743, 0.0, 0.0], [0.0, 3.039, 0.0], [3.377972, 0.0, 4.624077]], "positions": [[3.282477, 0.0, 1.003425], [10.650848, 1.5195, 1.003425], [13.048335, 0.0, 1.017297], [5.679963, 1.5195, 1.017297], [8.204587, 0.0, 1.22538], [15.572959, 1.5195, 1.22538], [9.910128, 0.0, 3.398696], [2.541756, 1.5195, 3.398696], [5.066381, 0.0, 3.60678], [12.434753, 1.5195, 3.60678], [14.832239, 0.0, 3.620652], [7.463867, 1.5195, 3.620652], [5.030761, 0.0, 0.027744], [12.399132, 1.5195, 0.027744], [13.083955, 0.0, 4.596332], [5.715583, 1.5195, 4.596332], [14.710956, 0.0, 1.78027], [7.342584, 1.5195, 1.78027], [3.40376, 0.0, 2.843807], [10.772131, 1.5195, 2.843807]]}, "structure_after_relaxing_A": {"symbols": ["O", "O", "O", "O", "O", "O", "O", "O", "O", "O", "O", "O", "Al", "Ga", "Al", "Ga", "Ga", "Ga", "Ga", "Ga"], "cell": [[14.736743, 0.0, 0.0], [0.0, 3.039, 0.0], [3.438344, 0.0, 4.616815]], "positions": [[3.378862, -0.0, 0.982559], [10.616387, 1.5195, 1.002012], [13.048662, 0.0, 1.018522], [5.714154, 1.5195, 0.951101], [8.254055, -0.0, 1.183468], [15.601822, 1.5195, 1.215454], [9.921033, 0.0, 3.433347], [2.573265, 1.5195, 3.401361], [5.126425, -0.0, 3.598293], [12.460933, 1.5195, 3.665714], [14.796225, 0.0, 3.634257], [7.5587, 1.5195, 3.614803], [5.054068, 0.0, 0.006472], [12.36268, 1.5195, 0.022532], [13.121019, -0.0, 4.610343], [5.812408, 1.5195, 4.594283], [14.721225, 0.0, 1.770674], [7.374949, 1.5195, 1.746745], [3.453862, -0.0, 2.846142], [10.800138, 1.5195, 2.87007]]}}, {"material": "β-Al₀.₅In₀.₂₅Ga₁.₂₅O₃", "is_an_ordered_model_of_an_alloy": true, "strains_along_the_cell_vectors_in_the_plane_percent": [-0.81, -0.49], "principal_strains_in_the_plane_percent": [-0.81, -0.49], "strain_along_the_growth_percent": 0.56, "mean_bonds_A": {"In–O": 2.13, "Al–O": 1.953, "Ga–O": 1.993, "Ga–O in tetrahedra": 1.844}, "electronic_permittivity_r2scan": 3.59, "share_of_exact_exchange": 0.278, "orbitals_of_the_edges_r2scan": {"valence": {"O 2p": 0.983, "Ga 3d": 0.01}, "conduction": {"O 2s": 0.295, "O 2p": 0.065, "In 5s": 0.135, "Al 3s": 0.076, "Ga 4s": 0.415, "Ga 4p": 0.009}}, "gap_eV": {"r²SCAN": 3.067, "HSE06": 4.171, "dielectric-dependent hybrid": 5.182, "that hybrid with spin–orbit coupling": 5.183}, "structure_before_relaxing_A": {"symbols": ["O", "O", "O", "O", "O", "O", "O", "O", "O", "O", "O", "O", "In", "Al", "Ga", "Al", "Ga", "Ga", "Ga", "Ga"], "cell": [[14.736743, 0.0, 0.0], [0.0, 3.039, 0.0], [3.447411, 0.0, 4.710045]], "positions": [[3.297545, 0.0, 1.02208], [10.665917, 1.5195, 1.02208], [13.063611, 0.0, 1.03621], [5.695239, 1.5195, 1.03621], [8.222989, 0.0, 1.248162], [15.59136, 1.5195, 1.248162], [9.961166, 0.0, 3.461883], [2.592794, 1.5195, 3.461883], [5.120543, 0.0, 3.673835], [12.488915, 1.5195, 3.673835], [14.88661, 0.0, 3.687966], [7.518238, 1.5195, 3.687966], [5.031177, 0.0, 0.02826], [12.399549, 1.5195, 0.02826], [13.152977, 0.0, 4.681785], [5.784605, 1.5195, 4.681785], [14.73769, 0.0, 1.813368], [7.369318, 1.5195, 1.813368], [3.446465, 0.0, 2.896678], [10.814836, 1.5195, 2.896678]]}, "structure_after_relaxing_A": {"symbols": ["O", "O", "O", "O", "O", "O", "O", "O", "O", "O", "O", "O", "In", "Al", "Ga", "Al", "Ga", "Ga", "Ga", "Ga"], "cell": [[14.736743, 0.0, 0.0], [0.0, 3.039, 0.0], [3.454112, 0.0, 4.717903]], "positions": [[3.11031, 0.0, 1.056234], [10.776393, 1.5195, 0.9615], [13.049876, -0.0, 0.972454], [5.741629, 1.5195, 1.210007], [8.310127, 0.0, 1.256267], [15.54212, 1.5195, 1.235841], [10.129218, -0.0, 3.386073], [2.533009, 1.5195, 3.507521], [5.002428, 0.0, 3.795764], [12.593011, 1.5195, 3.669541], [14.956164, -0.0, 3.687212], [7.335273, 1.5195, 3.676792], [5.019824, -0.0, 0.00072], [12.425003, 1.5195, -0.020959], [13.24002, -0.0, 4.690929], [5.64737, 1.5195, 4.727805], [14.694509, -0.0, 1.818486], [7.435745, 1.5195, 1.824459], [3.382413, 0.0, 2.915677], [10.984115, 1.5195, 2.80671]]}}], "superlattice": {"thicknesses_A": {"β-Al₀.₅Ga₁.₅O₃": 13.9, "β-Al₀.₅In₀.₂₅Ga₁.₂₅O₃": 14.2}, "atoms_held": [1, 4, 7, 10, 13, 16, 19, 22, 25, 28, 31, 34, 37, 40, 43, 46, 49, 52, 55, 58, 61, 64, 67, 70, 73, 76, 79, 82, 85, 88, 91, 94, 97, 100, 103, 106, 109, 112, 115, 118], "structure_before_relaxing_A": {"symbols": ["O", "O", "O", "O", "O", "O", "O", "O", "O", "O", "O", "O", "O", "O", "O", "O", "O", "O", "O", "O", "O", "O", "O", "O", "O", "O", "O", "O", "O", "O", "O", "O", "O", "O", "O", "O", "Al", "Al", "Al", "Ga", "Ga", "Ga", "Al", "Al", "Al", "Ga", "Ga", "Ga", "Ga", "Ga", "Ga", "Ga", "Ga", "Ga", "Ga", "Ga", "Ga", "Ga", "Ga", "Ga", "O", "O", "O", "O", "O", "O", "O", "O", "O", "O", "O", "O", "O", "O", "O", "O", "O", "O", "O", "O", "O", "O", "O", "O", "O", "O", "O", "O", "O", "O", "O", "O", "O", "O", "O", "O", "In", "In", "In", "Al", "Al", "Al", "Ga", "Ga", "Ga", "Al", "Al", "Al", "Ga", "Ga", "Ga", "Ga", "Ga", "Ga", "Ga", "Ga", "Ga", "Ga", "Ga", "Ga"], "cell": [[14.736743, 0.0, 0.0], [0.0, 3.039, 0.0], [5.940625, 0.0, 28.004154]], "positions": [[3.378862, 0.0, 0.982559], [6.817206, 0.0, 5.599374], [10.25555, 0.0, 10.216189], [10.616387, 1.5195, 1.002012], [14.054731, 1.5195, 5.618827], [2.756332, 1.5195, 10.235642], [13.048662, 0.0, 1.018522], [1.750263, 0.0, 5.635337], [5.188607, 0.0, 10.252152], [5.714154, 1.5195, 0.951101], [9.152498, 1.5195, 5.567916], [12.590842, 1.5195, 10.184731], [8.254055, 0.0, 1.183468], [11.692399, 0.0, 5.800283], [15.130743, 0.0, 10.417098], [0.865079, 1.5195, 1.215454], [4.303423, 1.5195, 5.832269], [7.741767, 1.5195, 10.449084], [9.921033, 0.0, 3.433347], [13.359377, 0.0, 8.050162], [16.797721, 0.0, 12.666977], [2.573265, 1.5195, 3.401361], [6.011609, 1.5195, 8.018176], [9.449953, 1.5195, 12.634991], [5.126425, 0.0, 3.598293], [8.564769, 0.0, 8.215108], [12.003113, 0.0, 12.831923], [12.460933, 1.5195, 3.665714], [15.899277, 1.5195, 8.282529], [4.600878, 1.5195, 12.899344], [14.796225, 0.0, 3.634257], [3.497826, 0.0, 8.251072], [6.93617, 0.0, 12.867887], [7.5587, 1.5195, 3.614803], [10.997044, 1.5195, 8.231618], [14.435388, 1.5195, 12.848433], [5.054068, 0.0, 0.006472], [8.492412, 0.0, 4.623287], [11.930756, 0.0, 9.240102], [12.36268, 1.5195, 0.022532], [1.064281, 1.5195, 4.639347], [4.502625, 1.5195, 9.256162], [13.121019, 0.0, 4.610343], [16.559363, 0.0, 9.227158], [5.260964, 0.0, 13.843973], [5.812408, 1.5195, 4.594283], [9.250752, 1.5195, 9.211098], [12.689096, 1.5195, 13.827913], [14.721225, 0.0, 1.770674], [3.422826, 0.0, 6.387489], [6.86117, 0.0, 11.004304], [7.374949, 1.5195, 1.746745], [10.813293, 1.5195, 6.36356], [14.251637, 1.5195, 10.980375], [3.453862, 0.0, 2.846142], [6.892206, 0.0, 7.462957], [10.33055, 0.0, 12.079772], [10.800138, 1.5195, 2.87007], [14.238482, 1.5195, 7.486885], [2.940083, 1.5195, 12.1037], [13.425342, 0.0, 14.906679], [16.879454, 0.0, 19.624582], [5.596823, 0.0, 24.342485], [6.354682, 1.5195, 14.811945], [9.808794, 1.5195, 19.529848], [13.262906, 1.5195, 24.247751], [8.628165, 0.0, 14.822899], [12.082277, 0.0, 19.540802], [15.536389, 0.0, 24.258705], [16.056661, 1.5195, 15.060452], [4.77403, 1.5195, 19.778355], [8.228142, 1.5195, 24.496258], [3.888416, 0.0, 15.106712], [7.342528, 0.0, 19.824615], [10.79664, 0.0, 24.542518], [11.120409, 1.5195, 15.086286], [14.574521, 1.5195, 19.804189], [18.028633, 1.5195, 24.522092], [5.707507, 0.0, 17.236518], [9.161619, 0.0, 21.954421], [12.615731, 0.0, 26.672324], [12.848041, 1.5195, 17.357966], [16.302153, 1.5195, 22.075869], [19.756265, 1.5195, 26.793772], [15.31746, 0.0, 17.646209], [18.771572, 0.0, 22.364112], [7.488941, 0.0, 27.082015], [8.1713, 1.5195, 17.519986], [11.625412, 1.5195, 22.237889], [15.079524, 1.5195, 26.955792], [10.534453, 0.0, 17.537657], [13.988565, 0.0, 22.25556], [17.442677, 0.0, 26.973463], [17.650305, 1.5195, 17.527237], [6.367674, 1.5195, 22.24514], [9.821786, 1.5195, 26.963043], [15.334856, 0.0, 13.851165], [4.052225, 0.0, 18.569068], [7.506337, 0.0, 23.286971], [8.003292, 1.5195, 13.829486], [11.457404, 1.5195, 18.547389], [14.911516, 1.5195, 23.265292], [8.818309, 0.0, 18.541374], [12.272421, 0.0, 23.259277], [15.726533, 0.0, 27.97718], [15.962402, 1.5195, 18.57825], [19.416514, 1.5195, 23.296153], [2.193258, 1.5195, 0.009902], [10.272798, 0.0, 15.668931], [13.72691, 0.0, 20.386834], [17.181022, 0.0, 25.104737], [17.750777, 1.5195, 15.674904], [6.468146, 1.5195, 20.392807], [9.922258, 1.5195, 25.11071], [13.697445, 0.0, 16.766122], [17.151557, 0.0, 21.484025], [5.868926, 0.0, 26.201928], [6.562404, 1.5195, 16.657155], [10.016516, 1.5195, 21.375058], [13.470628, 1.5195, 26.092961]]}, "structure_after_relaxing_A": {"symbols": ["O", "O", "O", "O", "O", "O", "O", "O", "O", "O", "O", "O", "O", "O", "O", "O", "O", "O", "O", "O", "O", "O", "O", "O", "O", "O", "O", "O", "O", "O", "O", "O", "O", "O", "O", "O", "Al", "Al", "Al", "Ga", "Ga", "Ga", "Al", "Al", "Al", "Ga", "Ga", "Ga", "Ga", "Ga", "Ga", "Ga", "Ga", "Ga", "Ga", "Ga", "Ga", "Ga", "Ga", "Ga", "O", "O", "O", "O", "O", "O", "O", "O", "O", "O", "O", "O", "O", "O", "O", "O", "O", "O", "O", "O", "O", "O", "O", "O", "O", "O", "O", "O", "O", "O", "O", "O", "O", "O", "O", "O", "In", "In", "In", "Al", "Al", "Al", "Ga", "Ga", "Ga", "Al", "Al", "Al", "Ga", "Ga", "Ga", "Ga", "Ga", "Ga", "Ga", "Ga", "Ga", "Ga", "Ga", "Ga"], "cell": [[14.736743, 0.0, 0.0], [0.0, 3.039, 0.0], [5.940625, 0.0, 28.004154]], "positions": [[3.317034, 0.0, 0.94008], [6.817206, 0.0, 5.599374], [10.235553, -0.0, 10.225274], [10.655848, 1.5195, 0.997782], [14.054731, 1.5195, 5.618827], [2.773708, 1.5195, 10.194066], [13.078074, 0.0, 0.997255], [1.750263, 0.0, 5.635337], [5.17464, -0.0, 10.278758], [5.673403, 1.5195, 0.932374], [9.152498, 1.5195, 5.567916], [12.564782, 1.5195, 10.160932], [8.186316, -0.0, 1.188228], [11.692399, 0.0, 5.800283], [15.140942, -0.0, 10.437934], [0.924014, 1.5195, 1.189073], [4.303423, 1.5195, 5.832269], [7.723728, 1.5195, 10.434803], [9.913704, 0.0, 3.422892], [13.359377, 0.0, 8.050162], [17.040306, 0.0, 12.588351], [2.581086, 1.5195, 3.404367], [6.011609, 1.5195, 8.018176], [9.372321, 1.5195, 12.654915], [5.115117, 0.0, 3.579519], [8.564769, 0.0, 8.215108], [11.892624, -0.0, 12.8822], [12.455195, 1.5195, 3.670672], [15.899277, 1.5195, 8.282529], [4.742126, 1.5195, 12.915858], [14.801201, 0.0, 3.615909], [3.497826, 0.0, 8.251072], [7.03572, -0.0, 12.88643], [7.546697, 1.5195, 3.61849], [10.997044, 1.5195, 8.231618], [14.243866, 1.5195, 12.787104], [5.007484, 0.0, -0.004439], [8.492412, 0.0, 4.623287], [11.911204, 0.0, 9.226458], [12.392113, 1.5195, -0.016704], [1.064281, 1.5195, 4.639347], [4.508179, 1.5195, 9.22956], [13.123559, 0.0, 4.596026], [16.559363, 0.0, 9.227158], [5.374654, -0.0, 13.862255], [5.800101, 1.5195, 4.582549], [9.250752, 1.5195, 9.211098], [12.540736, 1.5195, 13.898563], [14.760855, 0.0, 1.732581], [3.422826, 0.0, 6.387489], [6.863461, -0.0, 11.025537], [7.322595, 1.5195, 1.754414], [10.813293, 1.5195, 6.36356], [14.21694, 1.5195, 10.930048], [3.437244, 0.0, 2.806543], [6.892206, 0.0, 7.462957], [10.25299, -0.0, 12.095802], [10.801614, 1.5195, 2.863999], [14.238482, 1.5195, 7.486885], [3.14474, 1.5195, 12.019565], [13.478623, -0.0, 14.952368], [16.879454, 0.0, 19.624582], [5.612568, 0.0, 24.335233], [6.319626, 1.5195, 14.823557], [9.808794, 1.5195, 19.529848], [13.239909, 1.5195, 24.297719], [8.600978, -0.0, 14.845671], [12.082277, 0.0, 19.540802], [15.543402, 0.0, 24.236057], [16.099842, 1.5195, 15.057602], [4.77403, 1.5195, 19.778355], [8.249257, 1.5195, 24.524716], [3.959505, 0.0, 15.102896], [7.342528, 0.0, 19.824615], [10.779365, 0.0, 24.511086], [11.062486, 1.5195, 15.120345], [14.574521, 1.5195, 19.804189], [18.041042, 1.5195, 24.532659], [5.72483, -0.0, 17.258822], [9.161619, 0.0, 21.954421], [12.375531, -0.0, 26.757716], [12.846606, 1.5195, 17.362266], [16.302153, 1.5195, 22.075869], [19.829345, 1.5195, 26.774652], [15.334357, -0.0, 17.659669], [18.771572, 0.0, 22.364112], [7.595232, 0.0, 27.037807], [8.187672, 1.5195, 17.510758], [11.625412, 1.5195, 22.237889], [14.936176, 1.5195, 26.950194], [10.536482, -0.0, 17.55758], [13.988565, 0.0, 22.25556], [17.345734, 0.0, 26.956431], [17.66645, 1.5195, 17.51632], [6.367674, 1.5195, 22.24514], [9.999348, 1.5195, 27.014881], [15.362415, 0.0, 13.849335], [4.052225, 0.0, 18.569068], [7.52508, -0.0, 23.300737], [7.974908, 1.5195, 13.870206], [11.457404, 1.5195, 18.547389], [14.907068, 1.5195, 23.287939], [8.816642, -0.0, 18.557626], [12.272421, 0.0, 23.259277], [15.62104, 0.0, 27.964273], [15.976884, 1.5195, 18.589917], [19.416514, 1.5195, 23.296153], [2.336705, 1.5195, -0.05877], [10.230947, -0.0, 15.713411], [13.72691, 0.0, 20.386834], [17.173177, 0.0, 25.083478], [17.798909, 1.5195, 15.658725], [6.468146, 1.5195, 20.392807], [9.955634, 1.5195, 25.151167], [13.714845, -0.0, 16.808653], [17.151557, 0.0, 21.484025], [5.942513, 0.0, 26.185336], [6.565009, 1.5195, 16.668094], [10.016516, 1.5195, 21.375058], [13.271425, 1.5195, 26.178963]]}}, "run_times": ["r²SCAN relaxation of a strained layer in the DFT code, 2 runs (20 atoms): 26 to 30 s each on 16 vCPUs (AMD EPYC, Intel Xeon).", "r²SCAN bands and permittivity of a strained layer in the DFT code, 2 runs (20 atoms): 51 to 62 s each on 16 vCPUs (AMD EPYC).", "r²SCAN, HSE06, dielectric-dependent hybrid and spin–orbit levels of a strained layer in the DFT code, 2 runs (20 atoms): 37 to 83 s each on 16 vCPUs (AMD EPYC).", "r²SCAN relaxation of the superlattice (120 atoms): 111 s on 16 vCPUs (Intel Xeon)."]}